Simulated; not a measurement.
{"material": "AlN with Ca on 8.33% of the cation sites and V on 4.17% of the cation sites, stress-free", "wanted": "its permittivity, stiffness and piezoelectric constants", "series": ["AlN with 4 X on cation sites and 2 V on cation sites, in a cell of 48 formula units, stress-free: the element X changes", "AlN with 4 Ca on cation sites and 2 X on cation sites, in a cell of 48 formula units, stress-free: the element X changes", "AlN with 2n Ca on cation sites and n V on cation sites, in a cell of 48 formula units, stress-free: the number n changes"], "method": "Plane-wave PAW DFT in our DFT code, at 0 K, in a neutral periodic cell of 48 formula units, Al42Ca4V2N48, with a smooth cutoff centred at 570 eV (510 in HSE06). Structures were searched with the learned potential PET-MAD, and relaxed on the forces of r²SCAN+rVV10. The cations are in one fixed quasi-random arrangement. The cell's a and c are relaxed, and it keeps its hexagonal shape. Values in r²SCAN, PBEsol, LDA and HSE06 are each relaxed again in that functional, on its own lattice. Gaps are between the last filled and the first empty level on four k-points that include Γ, after a search for lower electronic states. Optical permittivities and Born charges are by perturbation theory, on k-points that our DFT code refines. The ions' harmonic response, the stiffness and the Berry phases are by finite differences on the k-point (¼, ¼, ¼), and in HSE06 on those four points.", "definitions": "Permittivities are relative and at fixed strain, stiffnesses are at fixed field, and piezoelectric constants are the proper ones. All are those of one domain, with no part from moving walls, hopping defects or a change of phase. Axis 3 is c, from a cation to the anion that it bonds along c, and the tensors are averaged about it. d33f = e33/C33 and e31f = e31 − e33·C13/C33 are a clamped film's, kt² = e33²/(e33² + ε₀·ε33·C33), and the sound speed is the longitudinal one at open circuit. The effective polar frequency is that at which one vibration with all the Born charges' strength would give the ions' part of the permittivity. The shifts are means along axis 3, for a field or a strain along it, and linearity is tested only there. Coordinations are Hoppe's effective ones.", "known_errors": ["Mean errors of r²SCAN+rVV10 against measurements at room temperature, with marks that were set beforehand: undoped wurtzites' stiffness, 5% on 15 values (mark 10%); undoped wurtzites' piezoelectric constants, 17% on 6 values (mark 20%); undoped wurtzites' static permittivity, 8% on 5 values (mark 15%); AlScN's stiffness, 5% on 14 values (mark 10%) and 8% on 6 changes with doping (mark 50%); AlScN's piezoelectric constants e, 10% on 11 values (mark 20%) and 22% on 2 changes with doping (mark 50%); AlScN's piezoelectric constants d, 13% on 7 values (mark 30%); d33 in wurtzite alloys other than AlScN, 57% on 4 values (mark 30%), which misses; their gain in d33, 37% on 6 changes with doping (mark 50%); AlN alloys' coupling, 36% on 7 values (mark 30%) and 65% on 2 changes with doping (mark 50%), which misses; AlN alloys' sound speed, 6% on 5 values (mark 7%) and 20% on 3 changes with doping (mark 50%); AlN alloys' static permittivity, 19% on 8 values (mark 20%); wurtzites' optical permittivity, 12% on 11 values (mark 10%) and 37% on 5 changes with doping (mark 50%), which misses.", "For AlN and its alloys alone, the sizes were off by these amounts: static permittivity −35 to +15% (9 values); constants e −13 to +24% (14 values); constants d −22 to +28% (9 values); coupling −4 to +94% (7 values); stiffness −16 to +14% (19 values); optical permittivity −6 to −3% (3 values).", "Most alloys' measured values are films' or resonators', and laboratories differ by up to about half, so that error may not all be the method's. Strained films, GaN's piezoelectric constants and hosts other than AlN, GaN and ZnO weren't checked against measurements.", "Against denser k-meshes, in three alloys, the semilocal permittivities, stiffnesses and e33 moved by 0.2% at most, and the shears' e by under 2%.", "In 8 polar cells VASP, along our DFT code's patterns of shifts, differed on average by 12.6% in the ions' part of ε33, 1.2% in e33 and 0.3% in C33.", "In 12 nitride alloys, the standard deviation between two or three quasi-random arrangements was 0 to 8% in e33, 1 to 12% in d33f and 0 to 5% in ε33."], "phases": {"wurtzite": {"static_permittivity_33": {"r²SCAN+rVV10": 10.58, "r²SCAN": 10.61, "PBEsol": 11.4, "LDA": 11.12, "HSE06": 10.51}, "static_permittivity_11": {"r²SCAN+rVV10": 8.82, "r²SCAN": 8.85, "PBEsol": 9.42, "LDA": 9.21, "HSE06": 8.72}, "optical_permittivity_33": {"r²SCAN+rVV10": 4.85, "r²SCAN": 4.83, "PBEsol": 5.33, "LDA": 5.24, "HSE06": 4.64}, "optical_permittivity_11": {"r²SCAN+rVV10": 4.63, "r²SCAN": 4.61, "PBEsol": 5.05, "LDA": 4.98, "HSE06": 4.45}, "e33_C_per_m2": {"r²SCAN+rVV10": 1.58, "r²SCAN": 1.53, "PBEsol": 1.67, "LDA": 1.76, "HSE06": 1.57}, "e31_C_per_m2": {"r²SCAN+rVV10": -0.56, "r²SCAN": -0.54, "PBEsol": -0.6, "LDA": -0.63, "HSE06": -0.55}, "e15_C_per_m2": {"r²SCAN+rVV10": -0.31, "r²SCAN": -0.29, "PBEsol": -0.33, "LDA": -0.35, "HSE06": -0.3}, "d33_pm_per_V": {"r²SCAN+rVV10": 7.4, "r²SCAN": 7.1, "PBEsol": 8.9, "LDA": 9.0, "HSE06": 7.4}, "d31_pm_per_V": {"r²SCAN+rVV10": -3.0, "r²SCAN": -2.8, "PBEsol": -3.6, "LDA": -3.6, "HSE06": -2.9}, "d15_pm_per_V": {"r²SCAN+rVV10": -3.0, "r²SCAN": -2.8, "PBEsol": -3.5, "LDA": -3.5, "HSE06": -2.9}, "d33f_pm_per_V": {"r²SCAN+rVV10": 5.14, "r²SCAN": 4.97, "PBEsol": 5.95, "LDA": 5.99, "HSE06": 5.14}, "e31f_C_per_m2": {"r²SCAN+rVV10": -1.16, "r²SCAN": -1.11, "PBEsol": -1.28, "LDA": -1.36, "HSE06": -1.15}, "thickness_coupling_kt2_percent": {"r²SCAN+rVV10": 8.0, "r²SCAN": 7.5, "PBEsol": 9.0, "LDA": 9.6, "HSE06": 8.0}, "C33_GPa": {"r²SCAN+rVV10": 308, "r²SCAN": 308, "PBEsol": 282, "LDA": 293, "HSE06": 306}, "C11_GPa": {"r²SCAN+rVV10": 345, "r²SCAN": 344, "PBEsol": 322, "LDA": 337, "HSE06": 346}, "C12_GPa": {"r²SCAN+rVV10": 136, "r²SCAN": 133, "PBEsol": 132, "LDA": 140, "HSE06": 135}, "C13_GPa": {"r²SCAN+rVV10": 117, "r²SCAN": 114, "PBEsol": 115, "LDA": 122, "HSE06": 117}, "C44_GPa": {"r²SCAN+rVV10": 104, "r²SCAN": 105, "PBEsol": 95, "LDA": 99, "HSE06": 105}, "sound_speed_along_c_km_per_s": {"r²SCAN+rVV10": 10.09, "r²SCAN": 10.08, "PBEsol": 9.73, "LDA": 9.85, "HSE06": 10.06}, "gap_eV": {"r²SCAN+rVV10": 1.39, "r²SCAN": 1.39, "PBEsol": 1.17, "LDA": 1.14, "HSE06": 2.56}, "lattice_constants_A": {"r²SCAN+rVV10": [3.165, 5.021], "r²SCAN": [3.169, 5.029], "PBEsol": [3.173, 5.025], "LDA": [3.148, 4.982], "HSE06": [3.166, 5.017]}, "what_explains_them_in_r²SCAN+rVV10": {"c_over_a": 1.587, "mean_u": 0.384, "least_and_most_buckling_of_a_column_A": [0.39, 0.66], "volume_per_cation_site_A3": 21.77, "density_g_per_cm3": 3.285, "by_element": {"Al": {"coordination": 3.9, "bond_A": 1.896, "bader_charge_e": 2.49, "born_charge_11_33_e": [2.59, 2.73], "shift_against_N_pm_per_MV_per_cm": 0.24, "shift_against_N_pm_per_percent_of_strain": 0.87}, "Ca": {"coordination": 4.0, "bond_A": 2.235, "bader_charge_e": 1.43, "born_charge_11_33_e": [2.23, 2.27], "shift_against_N_pm_per_MV_per_cm": 0.31, "shift_against_N_pm_per_percent_of_strain": 2.96}, "V": {"coordination": 3.7, "bond_A": 1.812, "bader_charge_e": 1.99, "born_charge_11_33_e": [3.02, 3.57], "shift_against_N_pm_per_MV_per_cm": 0.22, "shift_against_N_pm_per_percent_of_strain": 1.18}, "N": {"coordination": 3.7, "bond_A": 1.895, "bader_charge_e": -2.39, "born_charge_11_33_e": [-2.57, -2.73]}}, "largest_shear_stress_that_the_held_shape_leaves_GPa": 0.5, "effective_polar_frequency_11_33_per_cm": [625, 565], "ions'_part_of_the_permittivity_33": {"linear": 5.73, "between fields of ±1 MV/cm": 5.72}, "with_the_ions_clamped": {"e33_C_per_m2": -0.49, "C33_GPa": 425}, "ions'_part_of_e33_C_per_m2": {"linear": 2.07, "between strains of ±0.5%": 2.07}}}}, "changes": {"from": "AlN, stress-free", "the wurtzite phase's static permittivity along c": {"r²SCAN+rVV10": 1.43, "r²SCAN": 1.44, "PBEsol": 1.61, "LDA": 1.59, "HSE06": 1.36, "methods_agree_on_the_sign": "yes"}, "the wurtzite phase's e33, in C/m²": {"r²SCAN+rVV10": 0.07, "r²SCAN": 0.07, "PBEsol": 0.08, "LDA": 0.12, "HSE06": 0.04, "methods_agree_on_the_sign": "yes"}, "the wurtzite phase's d33 with its plane clamped, in pm/V": {"r²SCAN+rVV10": 1.22, "r²SCAN": 1.16, "PBEsol": 1.47, "LDA": 1.56, "HSE06": 1.12, "methods_agree_on_the_sign": "yes"}, "the wurtzite phase's thickness coupling kt², in %": {"r²SCAN+rVV10": 1.2, "r²SCAN": 1.1, "PBEsol": 1.4, "LDA": 1.7, "HSE06": 0.9, "methods_agree_on_the_sign": "yes"}, "the wurtzite phase's C33, in GPa": {"r²SCAN+rVV10": -76, "r²SCAN": -76, "PBEsol": -72, "LDA": -78, "HSE06": -75, "methods_agree_on_the_sign": "yes"}}, "r²SCAN+rVV10_structure_of_the_wurtzite_phase": {"cell_A": [[9.494, 0.0, 0.0], [0.0, 10.963, 0.0], [0.0, 0.0, 10.041]], "fractional_positions": {"Al": "0.9989 0.0018 0.0018; 0.1660 0.2487 0.9996; 0.0004 0.1605 0.2493; 0.1601 0.4148 0.2480; 0.9964 0.9980 0.5000; 0.1606 0.2532 0.4946; 0.0016 0.1661 0.7492; 0.1558 0.4145 0.7576; 0.0023 0.5030 0.9974; 0.1599 0.7537 0.0028; 0.0082 0.6656 0.2517; 0.1642 0.9164 0.2505; 0.9950 0.4970 0.5070; 0.1619 0.7537 0.4951; 0.9960 0.6657 0.7505; 0.1637 0.9214 0.7591; 0.3333 0.0016 0.0003; 0.5034 0.2490 0.0047; 0.3328 0.1740 0.2466; 0.5005 0.4123 0.2499; 0.5086 0.2454 0.4920; 0.3346 0.1615 0.7538; 0.3320 0.4969 0.0120; 0.5036 0.7529 0.9979; 0.3293 0.6708 0.2518; 0.5039 0.9199 0.2510; 0.5000 0.7547 0.4960; 0.5002 0.9203 0.7565; 0.6686 0.0008 0.0003; 0.8336 0.2439 0.9963; 0.6709 0.1589 0.2492; 0.6737 0.9963 0.5009; 0.8346 0.2458 0.5054; 0.6659 0.1587 0.7477; 0.8341 0.4159 0.7462; 0.6658 0.5043 0.9932; 0.8341 0.7523 0.9968; 0.8342 0.9206 0.2523; 0.6775 0.4954 0.5067; 0.8389 0.7525 0.4989; 0.6730 0.6703 0.7497; 0.8361 0.9173 0.7512", "Ca": "0.3345 0.0068 0.4951; 0.4940 0.4110 0.7454; 0.3314 0.4951 0.4845; 0.8348 0.4123 0.2498", "V": "0.3266 0.6757 0.7545; 0.6643 0.6727 0.2492", "N": "0.0005 0.9954 0.1893; 0.1628 0.2490 0.1862; 0.9986 0.1614 0.4421; 0.1330 0.4079 0.4298; 0.0005 0.9999 0.6924; 0.1695 0.2524 0.6910; 0.0031 0.1653 0.9372; 0.1689 0.4161 0.9437; 0.0217 0.5147 0.1778; 0.1680 0.7525 0.1887; 0.9985 0.6627 0.4432; 0.1410 0.9079 0.4335; 0.0009 0.5015 0.6988; 0.1643 0.7535 0.6955; 0.9981 0.6704 0.9385; 0.1637 0.9170 0.9478; 0.3344 0.0012 0.1967; 0.5072 0.2471 0.1916; 0.3321 0.2008 0.4275; 0.5348 0.4067 0.4335; 0.3306 0.9947 0.7202; 0.4997 0.2194 0.6774; 0.3352 0.1694 0.9457; 0.4998 0.4185 0.9688; 0.3333 0.5008 0.2049; 0.5007 0.7508 0.1891; 0.3326 0.6934 0.4348; 0.5283 0.9072 0.4330; 0.3017 0.5290 0.7112; 0.4977 0.7481 0.6923; 0.3319 0.6691 0.9423; 0.5021 0.9160 0.9464; 0.6677 0.9946 0.1878; 0.8350 0.2219 0.1795; 0.6742 0.1588 0.4392; 0.8361 0.4112 0.4720; 0.6695 0.9920 0.6929; 0.8327 0.2455 0.6973; 0.6646 0.1645 0.9375; 0.8324 0.4168 0.9460; 0.6463 0.5269 0.1859; 0.8309 0.7481 0.1924; 0.6692 0.6640 0.4330; 0.8350 0.9143 0.4407; 0.6846 0.5142 0.6912; 0.8359 0.7534 0.6890; 0.6676 0.6715 0.9393; 0.8344 0.9168 0.9418"}}, "run_times": ["one phase's search with PET-MAD, and its r²SCAN+rVV10 relaxations in our DFT code, 2 runs (96 atoms): 77 to 137 s each on 8 vCPUs (AMD EPYC).", "r²SCAN+rVV10 relaxations and responses to fields and strains, for 1 phase, in our DFT code (96 atoms): 593 s on 16 vCPUs (AMD EPYC).", "the phases relaxed again in r²SCAN, in our DFT code, with steps from PET-MAD (96 atoms): 43 s on 8 vCPUs (AMD EPYC).", "r²SCAN relaxations and responses to fields and strains, for 1 phase, in our DFT code (96 atoms): 449 s on 16 vCPUs (AMD EPYC).", "the phases relaxed again in PBEsol, in our DFT code, with steps from PET-MAD (96 atoms): 33 s on 8 vCPUs (AMD EPYC).", "PBEsol relaxations and responses to fields and strains, for 1 phase, in our DFT code (96 atoms): 329 s on 16 vCPUs (AMD EPYC).", "the phases relaxed again in LDA, in our DFT code, with steps from PET-MAD (96 atoms): 107 s on 8 vCPUs (Intel Xeon).", "LDA relaxations and responses to fields and strains, for 1 phase, in our DFT code (96 atoms): 446 s on 16 vCPUs (Intel Xeon).", "HSE06 relaxations and responses to fields and strains, for 1 phase, in our DFT code (96 atoms): 6,029 s on 16 vCPUs (AMD EPYC 9755)."]}